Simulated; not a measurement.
{"formula": "Ru2HfSi", "space_group": "Fm-3m", "property": "phonon spectrum", "method": {"name": "harmonic phonons by finite displacements in r²SCAN", "program": "The DFT code for the forces and phonopy 4.13 for the interpolation, with our own scripts for the force constants and sums", "known_error": "In our tests of r²SCAN on insulators without moments, the highest optical frequency at Γ, without any longitudinal shift, was typically 1.3% from the measured one (91 crystals) and the entropy at 298 K 1.2% (62), with nine in ten within about 6 and 4%, but one soft polar mode was 30% too low."}, "notes": ["The force constants are from frozen waves at 8 distinct wavevectors, on a superlattice that is at least 17 Å across.", "The LO–TO splitting is from Born charges and ε∞ found by perturbation theory with r²SCAN.", "The optical frequencies at Γ are without the shift of the longitudinal modes.", "The sums over the modes are given whether or not the crystal survives to each temperature, and leave out anharmonicity and thermal expansion.", "An instability between the calculated wavevectors could be missed, as could a weak one to a uniform strain.", "The Debye temperature is that of a Debye spectrum with the same mean frequency, and can lie far from the usual one, which rests on the sound waves.", "The dispersion's lines are in the reciprocal axes of the conventional cell, and run from Γ up to the wave that doubles the primitive cell. A point with * is interpolated, which is least sure for the lowest branches, and can make a real mode imaginary. At ζ = 0 the longitudinal modes have their shift for that direction.", "The values leave out spin–orbit coupling.", "The remaining notes are on the crystal's structure and ground state.", "In an intermetallic compound, boride, carbide or silicide of a transition metal, the gap in r²SCAN can be too wide as well as too narrow."], "values": {"has_imaginary_modes": false, "highest_frequency_cm-1": 356, "optical_frequencies_at_gamma_cm-1": [197, 197, 197, 244, 244, 244, 249, 249, 249], "highest_longitudinal_frequency_at_gamma_cm-1": 310, "frequencies_at_zone_boundary_cm-1": {"L": [109, 109, 181, 201, 201, 208, 220, 220, 221, 248, 248, 307], "X": [122, 122, 141, 161, 161, 177, 232, 232, 244, 257, 257, 353]}, "dispersion_cm-1": {"(ζ, 0, 0)": {"ζ = 0": [0, 0, 0, 197, 197, 221, 244, 244, 249, 249, 249, 310], "ζ = 1/4*": [40, 40, 80, 193, 193, 218, 241, 241, 242, 247, 247, 325], "ζ = 1/2": [78, 78, 136, 184, 184, 213, 223, 235, 235, 253, 253, 349], "ζ = 3/4*": [108, 108, 147, 170, 170, 195, 229, 232, 232, 257, 257, 356], "ζ = 1": [122, 122, 141, 161, 161, 177, 232, 232, 244, 257, 257, 353]}, "(ζ, ζ, 0)": {"ζ = 0": [0, 0, 0, 197, 197, 221, 244, 244, 249, 249, 249, 310], "ζ = 1/4*": [57, 64, 105, 189, 205, 208, 237, 239, 243, 246, 248, 320], "ζ = 1/2": [104, 106, 150, 175, 209, 211, 217, 218, 239, 246, 272, 308], "ζ = 3/4*": [120, 129, 134, 171, 178, 191, 227, 230, 241, 253, 276, 320], "ζ = 1": [122, 122, 141, 161, 161, 177, 232, 232, 244, 257, 257, 353]}, "(ζ, ζ, ζ)": {"ζ = 0": [0, 0, 0, 197, 197, 221, 244, 244, 249, 249, 249, 310], "ζ = 1/8*": [39, 39, 66, 199, 199, 215, 243, 243, 246, 246, 246, 313], "ζ = 1/4": [73, 73, 125, 201, 201, 206, 233, 233, 237, 247, 247, 316], "ζ = 3/8*": [98, 98, 166, 202, 202, 203, 223, 223, 228, 248, 248, 311], "ζ = 1/2": [109, 109, 181, 201, 201, 208, 220, 220, 221, 248, 248, 307]}}, "density_of_states": {"bin_width_cm-1": 20, "percent_of_modes": [0, 0, 1, 1, 3, 9, 5, 5, 7, 11, 12, 20, 13, 4, 2, 5, 3, 1]}, "mean_frequency_cm-1": 204, "mean_frequency_by_element_cm-1": {"Ru": 198, "Hf": 156, "Si": 265}, "debye_temperature_of_the_mean_frequency_K": 391, "widest_gap_cm-1": 0, "zero_point_energy_meV_per_atom": 37.9, "vibrational_free_energy_meV_per_atom": {"50 K": 38, "100 K": 36, "200 K": 22, "298 K": -2, "600 K": -118, "1000 K": -331}, "vibrational_entropy_J_per_K_mol_atoms": {"50 K": 1.5, "100 K": 7.2, "200 K": 19.1, "298 K": 27.9, "600 K": 44.5, "1000 K": 57.1}, "isochoric_heat_capacity_J_per_K_mol_atoms": {"50 K": 4.0, "100 K": 13.0, "200 K": 20.7, "298 K": 22.9, "600 K": 24.4, "1000 K": 24.7}, "isochoric_specific_heat_at_298_K_J_per_g_K": 0.224, "mean_on_site_force_constant_N_per_m": {"Ru": 246, "Hf": 293, "Si": 119}, "rms_displacement_along_one_axis_at_298_K_Å": {"Ru": 0.053, "Hf": 0.052, "Si": 0.071}, "rms_displacement_along_one_axis_at_0_K_Å": {"Ru": 0.03, "Hf": 0.026, "Si": 0.049}}, "structure": {"cell": {"a": 6.146}, "sites": [["Ru", "8c", 0.25, 0.25, 0.25], ["Hf", "4a", 0, 0, 0], ["Si", "4b", 0.5, 0.5, 0.5]], "relaxed_in": "r²SCAN", "starting_structure": "a calculated one from the Open Quantum Materials Database"}, "ground_state": {"method": "r²SCAN", "program": "dft", "energy_above_hull_meV_per_atom": 0, "magnetic_order": "none"}, "notes_on_the_results": {"notes": ["The zone's boundary is listed only where a wave doubles the cell. The softest mode there has 66% of its kinetic energy on Hf and 34% on Ru, and moves the atoms mostly across the wavevector. Hf moves furthest.", "The spectrum has no gap wider than 6 cm⁻¹."]}, "run_times": {"this_property": ["r²SCAN single point, 3 runs (4 atoms, 1,024 k-points): 7 to 39 s each on 4 vCPUs (AMD EPYC), summing to 84 s.", "r²SCAN single point, 15 runs: from 16 s (8 atoms, 512 k-points) to 47 s (16 atoms, 256 k-points) on 16 vCPUs (AMD EPYC), summing to 8.0 min.", "r²SCAN DFPT permittivity and Born charges with their ground state (4 atoms, 9×9×9 k-mesh, 14×14×14 k-mesh for the density and further k-points of its own for the field's response): 36 s on 4 vCPUs (AMD EPYC).", "phonopy, phonon spectrum and thermal properties from given force constants (4 atoms): 2 s on 4 vCPUs (AMD EPYC).", "phonopy, phonon density of states from given force constants (4 atoms): 2 s on 4 vCPUs (AMD EPYC).", "phonopy, phonon dispersion from given force constants (4 atoms): 2 s on 4 vCPUs (AMD EPYC).", "Together these used 2.3 vCPU-hours."]}}